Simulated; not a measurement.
{"formula": "C24H14N2", "space_group": "P2_1", "property": "relaxed structure and formation energy", "method": {"name": "r²SCAN+rVV10", "program": "dft", "known_error": "On molecular and organic crystals with hydrogen in our tests, none with a Hubbard U, it put 14 formation energies 0.1 eV per atom below their measured enthalpies, and made volumes 5% too small, on average. Its competing phases and elements may have used any of our builds. Put on one zero, their energies agreed within 0.13 meV per atom in nine of ten, but about one magnetic run in fifty ended in another state."}, "notes": ["The hull is built from a list of measured and predicted phases of these elements, in the same method. Most of those were relaxed by a learned potential and then loosely by DFT, which in a few left the potential's cell as it was.", "The formation energy leaves out zero-point energy, which matters with so much hydrogen.", "The cohesive energy is relative to free atoms, and not to free molecules.", "An organic compound can lie far above the hull and still keep, since its bonds change only over high barriers.", "The groups are judged by their atoms' distances, and leave out bonds to metals.", "A label such as C1 counts that element's sites, in the structure's order.", "The formation energy is relative to graphite, H₂ molecules and N₂ molecules.", "Our list of phases has no other structure of this formula, so none was compared.", "In a crystal of molecules, the gap in r²SCAN+rVV10 was typically 35 to 45% narrower than by G₀W₀ in our tests."], "values": {"formation_energy_eV_per_atom": 0.165, "energy_above_hull_meV_per_atom": 302, "cohesive_energy_eV_per_atom": 5.52, "band_gap_eV": 2.32, "gap_is_direct": false, "least_direct_gap_eV": 2.41, "density_g_per_cm3": 1.35, "volume_Å3_per_atom": 10.14, "magnetic_order": "none", "covalent_groups_of_non_metals_per_formula_unit": {"C24H14N2": 1}, "dimensions_of_bonding": 0, "is_polar": true, "nearest_neighbours_Å": {"C–H": 1.07, "C–C": 1.21, "C–N": 1.32}, "neighbours": {"C1 and C19": "1 H at 1.07 Å and 1 C at 1.21 Å", "C2 and C16": "2 C (1 at 1.21 and 1 at 1.41 Å) (177 to 178° apart)", "C3, C4, C5, C7, C8, C9, C10, C13, C14, C18, C20 and C24": "1 H at 1.08 Å and 2 C at 1.39 to 1.40 Å (C–C–C 120 to 122°)", "C6, C11, C15 and C21": "3 C at 1.39 to 1.48 Å", "C12, C17, C22 and C23": "1 N at 1.32 to 1.35 Å and 2 C at 1.42 to 1.48 Å", "H1, H2, H3, H4, H5, H6, H7, H8, H9, H10, H11, H12, H13 and H14": "1 C at 1.07 to 1.08 Å", "N1 and N2": "2 C at 1.32 to 1.35 Å (119° apart)"}, "lowest_mixture_of_other_formulas": [{"formula": "C", "share_of_atoms": 0.55}, {"formula": "CH4", "space_group": "I-43m", "share_of_atoms": 0.25, "formation_energy_eV_per_atom": -0.258, "structure_is_from": "the Materials Project"}, {"formula": "NH3", "space_group": "P2_13", "share_of_atoms": 0.2, "formation_energy_eV_per_atom": -0.365, "structure_is_from": "the Materials Project"}], "energy_above_that_mixture_meV_per_atom": 302}, "structure": {"cell": {"a": 9.665, "b": 5.789, "c": 14.508, "beta": 92.24}, "sites": [["C", "2a", 0.0001, 0, 0.0678], ["C", "2a", 0.0642, 0.891, 0.1262], ["C", "2a", 0.079, 0.5683, 0.5766], ["C", "2a", 0.0762, 0.5528, 0.226], ["C", "2a", 0.1006, 0.3538, 0.6177], ["C", "2a", 0.1355, 0.7536, 0.1932], ["C", "2a", 0.1441, 0.4163, 0.2927], ["C", "2a", 0.1828, 0.735, 0.5825], ["C", "2a", 0.2268, 0.3033, 0.6622], ["C", "2a", 0.2668, 0.9041, 0.9015], ["C", "2a", 0.2735, 0.4767, 0.3303], ["C", "2a", 0.2718, 0.8143, 0.2265], ["C", "2a", 0.3073, 0.6881, 0.6296], ["C", "2a", 0.3241, 0.7278, 0.8505], ["C", "2a", 0.331, 0.47, 0.6682], ["C", "2a", 0.3371, 0.3429, 0.4015], ["C", "2a", 0.3405, 0.676, 0.295], ["C", "2a", 0.3486, 0.0831, 0.9371], ["C", "2a", 0.3882, 0.2284, 0.4636], ["C", "2a", 0.4516, 0.4046, 0.1264], ["C", "2a", 0.4662, 0.7276, 0.8349], ["C", "2a", 0.4654, 0.0412, 0.2159], ["C", "2a", 0.4682, 0.4102, 0.7104], ["C", "2a", 0.4904, 0.082, 0.9234], ["H", "2a", 0.019, 0.1074, 0.4589], ["H", "2a", 0.0262, 0.0031, 0.7997], ["H", "2a", 0.0189, 0.2254, 0.6148], ["H", "2a", 0.0525, 0.5988, 0.9847], ["H", "2a", 0.0942, 0.2613, 0.3166], ["H", "2a", 0.1673, 0.9025, 0.5504], ["H", "2a", 0.1575, 0.9008, 0.9153], ["H", "2a", 0.2453, 0.1353, 0.6935], ["H", "2a", 0.2584, 0.5884, 0.825], ["H", "2a", 0.3025, 0.2194, 0.9768], ["H", "2a", 0.341, 0.3985, 0.1359], ["H", "2a", 0.3876, 0.8186, 0.6348], ["H", "2a", 0.4383, 0.1375, 0.5198], ["H", "2a", 0.4445, 0.7186, 0.0478], ["N", "2a", 0.3367, 0.994, 0.1883], ["N", "2a", 0.4701, 0.7307, 0.3259]], "relaxed_in": "r²SCAN+rVV10", "before_relaxation": {"source": "a measured one from the Crystallography Open Database", "space_group": "P2_1", "cell": {"a": 9.87, "b": 5.853, "c": 14.888, "beta": 93.92}, "sites": [["C", "2a", 0.0107, 0, 0.0669], ["C", "2a", 0.0712, 0.8939, 0.1236], ["C", "2a", 0.0801, 0.5623, 0.5793], ["C", "2a", 0.081, 0.5632, 0.2251], ["C", "2a", 0.103, 0.3524, 0.6193], ["C", "2a", 0.141, 0.7559, 0.1918], ["C", "2a", 0.1476, 0.4291, 0.292], ["C", "2a", 0.1818, 0.7266, 0.5841], ["C", "2a", 0.2289, 0.3021, 0.663], ["C", "2a", 0.2714, 0.8829, 0.8991], ["C", "2a", 0.2756, 0.4844, 0.3283], ["C", "2a", 0.2756, 0.8132, 0.2258], ["C", "2a", 0.3059, 0.6795, 0.6289], ["C", "2a", 0.3276, 0.7127, 0.849], ["C", "2a", 0.3309, 0.4653, 0.6677], ["C", "2a", 0.3399, 0.3517, 0.4003], ["C", "2a", 0.3424, 0.6792, 0.2935], ["C", "2a", 0.3498, 0.0616, 0.9345], ["C", "2a", 0.3882, 0.2379, 0.4606], ["C", "2a", 0.4556, 0.3957, 0.1284], ["C", "2a", 0.465, 0.7179, 0.8336], ["C", "2a", 0.4668, 0.0351, 0.2162], ["C", "2a", 0.468, 0.4072, 0.7102], ["C", "2a", 0.4873, 0.0668, 0.9212], ["H", "2a", 0.0052, 0.0946, 0.4516], ["H", "2a", 0.0075, 0.021, 0.798], ["H", "2a", 0.0326, 0.2414, 0.6171], ["H", "2a", 0.0382, 0.5855, 0.9789], ["H", "2a", 0.1037, 0.2968, 0.3129], ["H", "2a", 0.166, 0.8715, 0.5565], ["H", "2a", 0.1775, 0.877, 0.9094], ["H", "2a", 0.2448, 0.156, 0.6894], ["H", "2a", 0.2722, 0.5916, 0.825], ["H", "2a", 0.3097, 0.1795, 0.9676], ["H", "2a", 0.361, 0.3993, 0.1367], ["H", "2a", 0.3746, 0.7935, 0.6333], ["H", "2a", 0.4267, 0.1471, 0.5087], ["H", "2a", 0.4577, 0.6873, 0.0539], ["N", "2a", 0.3399, 0.9906, 0.1871], ["N", "2a", 0.4714, 0.7316, 0.3263]]}}, "measured": ["Measured at 170 K: a = 9.870 Å, b = 5.853 Å, c = 14.888 Å and β = 93.92° (Khan et al., Acta Crystallographica E, 2002; COD 2201584). The relaxed volume is 5.5% smaller. In the measured cell, the relaxed fractional coordinates put every atom but H within 0.13 Å of its measured place, and every H within 0.27 Å. A measured place of H is often rough, above all where it was found with X-rays, which hardly see H and put it too near the atom that it is bonded to. One C atom's nearest C in the measured crystal lies at 1.18 Å, and in the relaxed one those two lie 1.21 Å apart. Either the calculation or the measurement may be at fault, since published coordinates are often much less sure than the cell."], "notes_on_the_results": {"notes": ["DFT reaches this structure both by itself and after a learned potential has taken the relaxation's first steps. No distortion of lower symmetry was looked for, except any that an order of spins or orbitals brings, so the crystal may be unstable against one.", "Its volume ends 5% smaller than in the measured structure from which it began. The calculation leaves out thermal and zero-point expansion.", "The strongest bonds, judged by their lengths, form separate C₂₄H₁₄N₂ groups, and the shortest contact between those is H–H at 2.15 Å. Between atoms other than H it is C–C at 3.13 Å.", "No moments survive from a start with parallel spins.", "The band gap is indirect, from the zone-boundary point k = (0.5, 0, −0.5) to the zone-boundary point k = (0.5, 0.5, −0.5). The least direct gap lies at a point near k = (0.5, 0.3, −0.5). Here k is in the reciprocal axes of the conventional cell."]}, "run_times": {"relaxation_and_ground_state": ["The learned potential PET-MAD, first guess at the structure, which DFT may not use (80 atoms): 35 s on 4 vCPUs (Intel Xeon).", "r²SCAN+rVV10 single point, 2 runs (80 atoms, 12 k-points, spin-polarised): 28 to 35 s each on 16 vCPUs (Intel Xeon).", "r²SCAN+rVV10 relaxation, 4 runs (80 atoms): from 19 s (12 k-points, 2 steps) to 64 s (8 k-points, 12 steps) on 16 vCPUs (Intel Xeon), summing to 2.8 min.", "r²SCAN+rVV10 single point with band energies, 2 runs (80 atoms, 12 k-points): 41 s (bands at 54 k-points) and 61 s (bands at 47 k-points) on 16 vCPUs (Intel Xeon).", "Together these used 90 vCPU-minutes."]}}